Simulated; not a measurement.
{"series": "Nb on Ge's site in ordered SiGe, at each charge, as a scatterer of heat", "what_changes": "the charge", "about": "These values are gathered from the members' own records, and the series may have further members that aren't given here. A pair of members is compared in the methods that have both. The methods disagree on it if two put it in opposite orders, each by more than any stated margin, and it's otherwise too close to tell if one is within that margin. Signs are counted likewise. A percentage is null where the mean size is within the margin. Agreement between methods doesn't show that they're right.", "quantities": [{"quantity": "the thermal resistivity that 1e20 defects per cm³ add at 300 K, in m K/kW", "methods_and_checks": ["Each value is from VASP's force constants in that method, our T-matrix for one defect, and phono3py's Boltzmann equation, with our own sum over the three lowest branches. HSE06 and PBEsol take part of their force constants from r²SCAN, so the three aren't independent. Scattering by free carriers is left out, and for dopants that give them the measured added resistivity is typically four times r²SCAN's. For other impurities r²SCAN's is typically off by a factor of 1.6, either way. Both missed our pass mark of 1.5. Defects nearly always lower the conductivity, so the tally of signs says little here."], "members": [{"member": "a charge of +1", "note": "In r²SCAN the guest has moved 0.9 Å off the site of the Ge that it replaces, so it isn't a plain substitution.", "r²SCAN": 13.6, "HSE06": 12.8, "PBEsol": 14.0}, {"member": "a charge of −1", "r²SCAN": 11.7, "HSE06": 11.5, "PBEsol": 13.9}], "agreement": {"all methods": {"on_each_member's_sign": {"agree": 2, "disagree": 0}, "on_each_pair's_order": {"agree": 1, "disagree": 0}}, "HSE06 against r²SCAN": {"on_each_member's_sign": {"agree": 2, "disagree": 0}, "on_each_pair's_order": {"agree": 1, "disagree": 0}, "mean_difference": -0.5, "mean_absolute_difference_as_percent_of_the_mean_size": 4.0, "mean_absolute_difference_in_changes_between_members_as_percent_of_their_mean_size": 31.6}, "PBEsol against r²SCAN": {"on_each_member's_sign": {"agree": 2, "disagree": 0}, "on_each_pair's_order": {"agree": 1, "disagree": 0}, "mean_difference": 1.3, "mean_absolute_difference_as_percent_of_the_mean_size": 10.3, "mean_absolute_difference_in_changes_between_members_as_percent_of_their_mean_size": 94.7}}}, {"quantity": "the fall in the conductivity, as a mean over directions, at 300 K with 1e20 defects per cm³, in per cent", "methods_and_checks": ["Each value is from VASP's force constants in that method, our T-matrix for one defect, and phono3py's Boltzmann equation, with our own sum over the three lowest branches. HSE06 and PBEsol take part of their force constants from r²SCAN, so the three aren't independent. Scattering by free carriers is left out, and for dopants that give them the measured added resistivity is typically four times r²SCAN's. For other impurities r²SCAN's is typically off by a factor of 1.6, either way. Both missed our pass mark of 1.5. Defects nearly always lower the conductivity, so the tally of signs says little here."], "members": [{"member": "a charge of +1", "note": "In r²SCAN the guest has moved 0.9 Å off the site of the Ge that it replaces, so it isn't a plain substitution.", "r²SCAN": 63.4, "HSE06": 63.0, "PBEsol": 60.1}, {"member": "a charge of −1", "r²SCAN": 60.0, "HSE06": 60.6, "PBEsol": 60.0}], "agreement": {"margin": 1.0, "all methods": {"on_each_member's_sign": {"agree": 2, "disagree": 0}, "on_each_pair's_order": {"agree": 0, "disagree": 0, "too_close_to_tell": 1}}, "HSE06 against r²SCAN": {"on_each_member's_sign": {"agree": 2, "disagree": 0}, "on_each_pair's_order": {"agree": 1, "disagree": 0}, "mean_difference": 0.1, "mean_absolute_difference_as_percent_of_the_mean_size": 0.8, "mean_absolute_difference_in_changes_between_members_as_percent_of_their_mean_size": 29.4}, "PBEsol against r²SCAN": {"on_each_member's_sign": {"agree": 2, "disagree": 0}, "on_each_pair's_order": {"agree": 0, "disagree": 0, "too_close_to_tell": 1}, "mean_difference": -1.65, "mean_absolute_difference_as_percent_of_the_mean_size": 2.7, "mean_absolute_difference_in_changes_between_members_as_percent_of_their_mean_size": 97.1}}}, {"quantity": "the guest's mean stiffness against being moved alone, as a change in per cent from that of the atom that it replaces", "methods_and_checks": ["Each value is from VASP's force constants in that method, our T-matrix for one defect, and phono3py's Boltzmann equation, with our own sum over the three lowest branches. HSE06 and PBEsol take part of their force constants from r²SCAN, so the three aren't independent. Scattering by free carriers is left out, and for dopants that give them the measured added resistivity is typically four times r²SCAN's. For other impurities r²SCAN's is typically off by a factor of 1.6, either way. Both missed our pass mark of 1.5."], "members": [{"member": "a charge of +1", "note": "In r²SCAN the guest has moved 0.9 Å off the site of the Ge that it replaces, so it isn't a plain substitution.", "r²SCAN": 9.0, "HSE06": 7.0, "PBEsol": 13.0}, {"member": "a charge of −1", "r²SCAN": 10.0, "HSE06": 7.0, "PBEsol": 13.0}], "agreement": {"margin": 2.0, "all methods": {"on_each_member's_sign": {"agree": 2, "disagree": 0}, "on_each_pair's_order": {"agree": 0, "disagree": 0, "too_close_to_tell": 1}}, "HSE06 against r²SCAN": {"on_each_member's_sign": {"agree": 2, "disagree": 0}, "on_each_pair's_order": {"agree": 0, "disagree": 0, "too_close_to_tell": 1}, "mean_difference": -2.5, "mean_absolute_difference_as_percent_of_the_mean_size": 26.3, "mean_absolute_difference_in_changes_between_members_as_percent_of_their_mean_size": null}, "PBEsol against r²SCAN": {"on_each_member's_sign": {"agree": 2, "disagree": 0}, "on_each_pair's_order": {"agree": 0, "disagree": 0, "too_close_to_tell": 1}, "mean_difference": 3.5, "mean_absolute_difference_as_percent_of_the_mean_size": 36.8, "mean_absolute_difference_in_changes_between_members_as_percent_of_their_mean_size": null}}}]}